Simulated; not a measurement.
{"formula": "Fe(BF4)2", "space_group": "C2/m", "property": "lattice thermal conductivity", "of": {"temperature_K": 600}, "method": {"name": "the phonons' Boltzmann equation by relaxation times, with three-phonon and isotope scattering but none by spins, and wave-like tunnelling between branches, on forces from r²SCAN+U+rVV10", "program": "The DFT code and phono3py 4.13, with our own scripts for the force constants", "known_error": "In our tests near 300 K, some in PBEsol, crystals that were too anharmonic for this method or had imaginary modes came out at 0.3 to 4 times the measured value."}, "notes": ["The crystal is taken as perfectly ordered, and any mixing of its elements on one kind of site, as in a solid solution, would usually lower the conductivity, and greatly if their masses differ widely.", "The forces are those of the antiferromagnetic state that was calculated, at 0 K. Heat that the spins carry is left out, and so is their scattering of phonons. That scattering would lower the lattice's part, above all where the spins are disordered. In our test at 300 K, MnF₂, MnO and MnTe, and NiO and Fe₂O₃ with a U, came out at 0.7 to 1.4 times their measured conductivities, but Cr₂O₃ at 3.4 times.", "An element's sites are numbered in the order in which the structure lists them.", "Wavevectors q are in the reciprocal axes of the conventional cell.", "The remaining notes are on the crystal's structure and ground state.", "In our tests on five chlorides and bromides, the gap in r²SCAN with a U was up to 1.5 eV too narrow. We have tested no fluoride, whose gap may be several eV too narrow.", "r²SCAN+U+rVV10 can choose the wrong magnetic order, or give one to a crystal that really has none."], "caution": "Some of these results are doubtful; see the notes after them.", "values": {"conductivity_W_per_m_K": null}, "structure": {"cell": {"a": 9.379, "b": 5.655, "c": 4.838, "beta": 103.61}, "sites": [["Fe", "2a", 0, 0, 0], ["B", "4i", 0.1982, 0, 0.6709], ["F", "4i", 0.1578, 0, 0.3658], ["F", "4i", 0.3454, 0, 0.7611], ["F", "8j", 0.1295, 0.1966, 0.7686]], "relaxed_in": "r²SCAN+U+rVV10 (U = 2.5 eV on Fe)", "starting_structure": "a calculated one from the Alexandria database"}, "ground_state": {"method": "r²SCAN+U+rVV10", "program": "dft", "energy_above_hull_meV_per_atom": 27, "magnetic_order": "antiferromagnetic", "kind_of_order_is_decided_in_this_method": false}, "notes_on_the_results": {"notes": ["The conductivity isn't settled, since the fitted force constants give imaginary phonons, among them one of 16i cm⁻¹ at q = (1, 0, −1/4) (in the Brillouin zone of C2/m), moving the atoms mostly along b, with 49% of its kinetic energy on F (29% on F3 and 16% on F2) and 47% on Fe, so the crystal may be unstable at 0 K in this method, though the error from the fit or the k-points can be as large in a soft mode.", "With the imaginary modes simply left out, phono3py gives 0.87 W/(m K) at 600 K, as a mean over directions, with principal values from 0.70 to 1.1. That is by relaxation times and tunnelling, and without four-phonon scattering. It may be far off, and counts as no value. In our test in DFT, five real crystals with modes of up to 110i cm⁻¹ came out at 0.3 to 1.9 times their measured conductivities.", "Its harmonic spectrum, by frozen waves, leaves it unsettled whether any mode is imaginary. The lowest came out at 11i cm⁻¹ at q = (1, 0, −1/6).", "The remaining notes are on the crystal's structure and ground state.", "The magnetic order is undecided, since the lowest states are too close to rank with confidence.", "The gap depends on the order: in r²SCAN+U+rVV10 and on the same k-points, another state, with a net moment of 4.0 μB per formula unit, has a gap that is 0.06 eV narrower."]}, "run_times": {"this_property": ["Drawing of randomly displaced supercells: 2 s on 4 vCPUs (AMD EPYC).", "r²SCAN+U+rVV10 single point, 68 runs (spin-polarised): from 23 s (66 atoms, 4 k-points) to 4.7 min (110 atoms, 6 k-points) on 16 vCPUs, summing to 80 min.", "PBEsol+U single point, 4 runs (22 atoms, spin-polarised): from 11 s (24 k-points, light settings) to 17 s (45 k-points) on 4 vCPUs (AMD EPYC), summing to 57 s.", "PBEsol+U search for the lowest filling of the orbitals, 2 runs (22 atoms, 12 k-points, spin-polarised, light settings): 12 to 34 s each on 4 vCPUs (AMD EPYC).", "PBEsol+U relaxation, 3 runs (22 atoms, spin-polarised): from 8 s (36 k-points, 2 steps) to 32 s (45 k-points, 17 steps) on 16 vCPUs (AMD EPYC), summing to 58 s.", "PBEsol+U single point with band energies, 2 runs (22 atoms, 108 k-points, spin-polarised): 18 s (bands at 58 k-points) and 22 s (bands at 85 k-points) on 16 vCPUs (AMD EPYC).", "PBEsol+U DFPT permittivity and Born charges with their ground state (22 atoms, 36 k-points, further k-points of its own for the field's response, spin-polarised): 55 s on 16 vCPUs (AMD EPYC).", "phono3py, harmonic phonons, after a fit of force constants to given forces (11 atoms, 810 q-points): 2.1 min on 16 vCPUs (AMD EPYC).", "phono3py, phonon Boltzmann transport by relaxation times with three-phonon scattering, after a fit of force constants to given forces (11 atoms, 810 q-points): 4.9 min on 16 vCPUs (AMD EPYC).", "Together these used 24 vCPU-hours."]}}